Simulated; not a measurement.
{"formula": "LaAl3H12", "space_group": "R-3m", "property": "band gap", "method": {"name": "HSE06, without phonons or spin–orbit coupling, but for the values that name the coupling", "program": "dft", "known_error": "In our tests on crystals other than halides to which it gave 4 to 6 eV, HSE06 missed 14 measured band gaps by 0.4 eV on average, nearly always too narrow, and 28 edges of absorption by as much, either way."}, "notes": ["Coordinates of k are in the reciprocal axes of the conventional cell."], "structure": {"cell": {"a": 6.81, "c": 14.786}, "sites": [["La", "3a", 0, 0, 0], ["Al", "9d", 0.5, 0, 0.5], ["H", "18h", 0.117, 0.883, 0.1398], ["H", "18h", 0.1438, 0.8562, 0.7237]], "relaxed_in": "r²SCAN", "starting_structure": "a calculated one from the Alexandria database"}, "values": {"band_gap_eV": 4.78, "gap_type": "indirect", "valence_top_at": "zone-boundary point k = (0, 0.5, 1)", "conduction_bottom_at": "zone-boundary point k = (0.5, 0, 0.5)", "least_direct_gap_eV": 5.06, "least_direct_gap_at": "zone-boundary point k = (0, 0.5, 1)", "band_gap_with_spin_orbit_eV": 4.79}, "ground_state": {"method": "r²SCAN", "program": "dft", "energy_above_hull_meV_per_atom": 50, "band_gap_eV": 3.83, "magnetic_order": "none"}, "notes_on_the_results": {"notes": ["The gap with spin–orbit coupling is HSE06's, plus the 0.01 eV that the coupling adds to the gap in r²SCAN on this structure."]}, "run_times": {"this_property": ["HSE06 single point with band energies (16 atoms, 3×3×3 k-mesh, bands at 5 k-points): 14 s on 16 vCPUs (Intel Xeon).", "r²SCAN+SOC single point with band energies (16 atoms, 4×4×4 k-mesh, with a search for the band edges over many further k-points): 11 s on 16 vCPUs (Intel Xeon).", "Together these used 6.7 vCPU-minutes.", "Of these, the runs added for a study of the band edges with spin–orbit coupling (methods run: r²SCAN+SOC) used 2.9 vCPU-minutes.", "A calculation may also rest on runs that weren't added for it."]}}